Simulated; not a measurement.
{"formula": "TcSO6F", "space_group": "P2_1/c", "property": "one free layer's structure and bands, and the energy to peel it off the crystal", "method": {"name": "r²SCAN+rVV10, with HSE06 for the gap that is marked so", "program": "dft", "known_error": "In our tests its exfoliation energies lay within the wide scatter of measurements for three crystals and 35% under the one measurement for a fourth, the gaps of 11 monolayers were on average a fifth narrower than tunnelling spectra give on a substrate (which itself narrows them), and the ionisation energies of three dichalcogenides were within 0.15 eV of the usual values on a substrate, so that with the narrow gaps their affinities came out 0.4 to 0.6 eV too large, while wide-gap BN's ionisation energy was 1.5 eV too small. Those tests were all without HSE06."}, "notes": ["X lies along the layer's a, and Y along its b.", "The layer's values leave out spin–orbit coupling.", "The shortest contact between the crystal's layers is O–O.", "The layer was relaxed with about 14 Å of vacuum between its images, keeping its symmetry, and wasn't tested for distortions or unstable vibrations. Its cell is converged to about 0.3% by its stress, with any steps made between relaxations in fixed cells.", "The space group and the ground state are the bulk crystal's, as are the sizes of the errors in the later notes, though their warnings about the method hold for the layer too.", "The remaining notes are on the crystal's structure and ground state.", "The gap in r²SCAN+rVV10 is typically 20 to 30% too narrow, by our tests."], "caution": "Some of these results are doubtful; see the notes after them.", "structure": {"free_layer": {"layer_group_in_its_standard_setting": "p2_1/b11", "cell": {"a": 7.979, "b": 8.806, "gamma": 90.0}, "columns": ["element", "x", "y", "height_Å"], "atoms": [["Tc", 0.6459, 0.6842, -1.844], ["Tc", 0.8541, 0.1842, -1.844], ["Tc", 0.1459, 0.8158, 1.844], ["Tc", 0.3541, 0.3158, 1.844], ["S", 0.2324, 0.0751, -0.603], ["S", 0.2676, 0.5751, -0.603], ["S", 0.7324, 0.4249, 0.603], ["S", 0.7676, 0.9249, 0.603], ["O", 0.5882, 0.814, -2.972], ["O", 0.9118, 0.314, -2.972], ["O", 0.5993, 0.5149, -2.514], ["O", 0.9007, 0.0149, -2.514], ["O", 0.6445, 0.1912, -1.784], ["O", 0.8555, 0.6912, -1.784], ["O", 0.1144, 0.1912, -1.022], ["O", 0.3856, 0.6912, -1.022], ["O", 0.6389, 0.868, -0.292], ["O", 0.8611, 0.368, -0.292], ["O", 0.1571, 0.933, -0.199], ["O", 0.3429, 0.433, -0.199], ["O", 0.6571, 0.567, 0.199], ["O", 0.8429, 0.067, 0.199], ["O", 0.1389, 0.632, 0.292], ["O", 0.3611, 0.132, 0.292], ["O", 0.6144, 0.3088, 1.022], ["O", 0.8856, 0.8088, 1.022], ["O", 0.1445, 0.3088, 1.784], ["O", 0.3555, 0.8088, 1.784], ["O", 0.0993, 0.9851, 2.514], ["O", 0.4007, 0.4851, 2.514], ["O", 0.0882, 0.686, 2.972], ["O", 0.4118, 0.186, 2.972], ["F", 0.171, 0.5334, -1.884], ["F", 0.329, 0.0334, -1.884], ["F", 0.671, 0.9666, 1.884], ["F", 0.829, 0.4666, 1.884]], "relaxed_in": "r²SCAN+rVV10"}, "bulk_crystal": {"cell": {"a": 6.812, "b": 7.949, "c": 8.811, "beta": 97.99}, "sites": [["Tc", "4e", 0.2358, 0.1567, 0.1562], ["S", "4e", 0.4023, 0.7315, 0.5634], ["O", "4e", 0.0615, 0.1026, 0.2633], ["O", "4e", 0.1392, 0.1177, 0.974], ["O", "4e", 0.2531, 0.1337, 0.6681], ["O", "4e", 0.3377, 0.6129, 0.6713], ["O", "4e", 0.4626, 0.141, 0.3647], ["O", "4e", 0.4611, 0.6564, 0.427], ["F", "4e", 0.2148, 0.668, 0.0014]], "relaxed_in": "r²SCAN+rVV10", "starting_structure": "a calculated one from the Materials Project"}}, "values": {"exfoliation_energy_meV_per_Å2": 13.7, "exfoliation_energy_meV_per_atom": 27, "layer_band_gap_eV": 3.49, "layer_gap_is_direct": null, "layer_least_direct_gap_eV": 3.52, "layer_least_direct_gap_at": "a point 0.3 of the way from Γ to Y", "layer_band_gap_hse06_eV": 4.62, "layer_ionisation_energy_eV": 9.04, "layer_electron_affinity_eV": 5.55, "layer_magnetic_order": "none", "layer_thickness_between_outermost_nuclei_Å": 5.94, "layer_strain_when_freed_percent": {"least": -0.1, "greatest": 0.4}, "layer_spacing_in_the_crystal_Å": 6.75, "shortest_contact_between_layers_Å": 2.75}, "ground_state": {"method": "r²SCAN+rVV10", "program": "dft", "energy_above_hull_meV_per_atom": 0, "magnetic_order": "none"}, "notes_on_the_results": {"notes": ["The layer's gap comes out indirect, with its valence top at Y and its conduction bottom at Γ, but by under 0.1 eV, too little for the method to settle.", "In HSE06, by the DFT code, at the same positions and without spin–orbit coupling, the layer's gap is 4.62 eV, direct or nearly so. The crystal's gap in HSE06 is 4.37 eV."]}, "run_times": {"this_property": ["r²SCAN+rVV10 single point, 12 runs (36 atoms): from 10 s to 16 s (both of those: 36 k-points) on 16 vCPUs (AMD EPYC), summing to 2.5 min.", "r²SCAN+rVV10 relaxation in a fixed cell, 6 runs (36 atoms, 9 k-points, cell with vacuum): from 20 s (7 steps) to 29 s (8 steps) on 16 vCPUs (AMD EPYC), summing to 2.3 min.", "r²SCAN+rVV10 single point with band energies, 2 runs (36 atoms, 9 k-points, cell with vacuum): 42 s (bands at 40 k-points) and 57 s (bands at 55 k-points) on 16 vCPUs (AMD EPYC).", "HSE06 single point with band energies (36 atoms, 4 k-points, bands at 2 k-points, cell with vacuum): 39 s on 32 vCPUs (AMD EPYC).", "HSE06 single point with band energies (36 atoms, 12 k-points, bands at 3 k-points): 25 s on 16 vCPUs (AMD EPYC).", "Together these used 2.2 vCPU-hours."]}}